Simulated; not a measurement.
{"title": "H* → H(g), at a surface As atom on GaAs(001)-c(4×4)β", "sort": "desorption of a radical", "process": "epitaxy on GaAs from the vapour, or its doping, pretreatment or contamination", "equation": "H* → H(g)", "surface": "GaAs(001)-c(4×4)β: blocks of three As dimers on a whole layer of As. It is clean but for the reacting site. The site is the two atoms of one dimer (As and As), of which the first bears H and the second nothing. The step takes place at the first of those two atoms. That dimer is the middle one of its block. In the equation, * marks a group on the surface.", "series": [{"series": "desorption of a radical, as the reaction changes (crystal: GaAs; face: (001)-c(4×4)β; cover of the other sites: none; other atom's group: nothing; at a surface As atom)", "what_changes": "the reaction", "here": "H* → H(g)"}, {"series": "desorption of a radical, as the crystal changes (reaction: H* → H(g); face: (001)-c(4×4)β; cover of the other sites: none; other atom's group: nothing; at a surface As atom)", "what_changes": "the crystal", "here": "GaAs"}, {"series": "desorption of a radical, as the face changes (reaction: H* → H(g); crystal: GaAs; cover of the other sites: none; other atom's group: nothing)", "what_changes": "the face", "here": "(001)-c(4×4)β, at a surface As atom"}], "method": {"slab": "The slab has 8 atomic layers, and was built at the bulk's r²SCAN+rVV10 lattice constants. Its lowest two layers are held, as is the underside's ending of H on three dangling bonds in four. The top's reconstruction and cover were chosen, and weren't tested against others. For this record DFT relaxed all but the 28 held atoms of the slab's 75 (Ga₂₄As₃₈H₁₃), in a periodic cell of 11.30 by 11.30 Å at 90° (1.28 nm²) that is 25 Å high.", "dft": "Plane-wave PAW DFT in our DFT code, with a cutoff of 510 eV (around which the plane waves fade out), a 2×2 mesh of k-points shifted from Γ by 0.5 and 0.5 of a step, Gaussian smearing of 0.02 eV and a dipole correction. Each gas is one molecule in a box, at the same cutoff. Structures were converged on r²SCAN+rVV10's own forces, to 0.03 eV/Å unless a doubt says otherwise, by our optimiser, in which a learned potential only chooses the next point. Each energy is then a single point with a search for lower electronic states, magnetic ones included. The values in HSE06-D3(BJ), rev-vdW-DF2, RPBE and ωB97M-V are such single points on r²SCAN+rVV10's structures, and not those methods' own minima or saddles. RPBE has no dispersion term, so can put a state that dispersion binds, as it does a large adsorbed molecule, far too high.", "search": "Where a state's sites or forms were searched, that was done with the potential PET-MAD (PET-MAD-S 1.6, learned from r²SCAN without spin), with D3(BJ) added. DFT relaxed the lowest few, and its lowest is given, passing over any that were seen to have split or swapped atoms. A lower form may exist."}, "known_errors": ["Too few measurements were found to check this sort of step. Against the measured barrier to methyl's desorption from GaAs(001), whose face and coverage needn't be ours, r²SCAN+rVV10 was 0.37 eV too low (19% of its size). On the same structures the error was 0.26 eV (13%) in HSE06-D3(BJ), 0.36 eV (18%) in rev-vdW-DF2, 0.74 eV (38%) in RPBE.", "On our structures, mostly of non-metals, VASP's single points repeated 133 of r²SCAN+rVV10's barriers to 0.008 eV on average (1% of their mean size), and 159 reaction energies to 0.012 eV (1%). A finer k-mesh moved such values by under 0.01 eV on average (under 1%), and by 0.17 eV at most.", "Energies are electronic ones, extrapolated to no smearing, with no zero-point, thermal or entropy terms and no spin–orbit coupling. They hold for this slab and coverage, and the slab's size wasn't varied for this case."], "doubts": ["Some of these results are doubtful; see the notes after them."], "values": [{"quantity": "desorption energy", "definition": "The energy that it takes to break the As–H bond and carry the radical to the gas, with the surface relaxed before and after. No path between the two was calculated.", "eV": {"r²SCAN+rVV10": 1.74, "HSE06-D3(BJ)": 1.68, "rev-vdW-DF2": 1.71, "RPBE": 1.51}, "agreement": "The slab's 3 methods with dispersion agree on the sign, and span 0.06 eV, or 3% of r²SCAN+rVV10's value. RPBE, without dispersion, has the same sign as r²SCAN+rVV10."}], "states": {"about": "All of these are r²SCAN+rVV10's, unless a key names another method. An atom's number is its place in the cell, and a bonded neighbour is any atom within about 1.3 times the sum of the covalent radii, which at a saddle can be a mere contact. Bader's charges are left out where their basins were doubtful, and on a slab with covalent bonds between like atoms, where their signs can mislead. Löwdin's are on another scale, and are too positive by the electrons that their orbitals miss, as their mean shows. Atoms' moments are Hirshfeld's. A slab's gap and edges are those of the whole thin slab at its k-points, surface states and underside included, so they aren't the material's own. Those points omit Γ, so they can overstate even the slab's gap, and serve only to compare states. The dipole is the whole cell's, and is positive where its positive end is on top.", "each": [{"state": "the surface before", "formula": "Ga₂₄As₃₈H₁₃", "forms_relaxed_by_dft": 2, "bonded_neighbours_Å": {"As4": "H75 1.53, As11 2.49, As10 2.49", "H75": "As4 1.53"}, "loewdin_charges_e": {"As4": 0.11, "H75": 0.04, "mean of all atoms": 0.03}, "moments_muB": {"cell": 1.0, "As6": 0.67}, "gap_eV": {"r²SCAN+rVV10": 0.63, "HSE06-D3(BJ)": 1.05}, "band_edges_from_the_vacuum_eV": {"r²SCAN+rVV10": {"highest_filled": -5.23, "lowest_empty": -4.6}, "HSE06-D3(BJ)": {"highest_filled": -5.43, "lowest_empty": -4.38}}, "dipole_e_Å": -0.37, "positions_Å": "As4 5.81 5.81 16.76; As10 7.13 4.33 15.26; As11 4.33 7.13 15.26; H75 4.74 4.74 16.97"}, {"state": "the surface after", "formula": "Ga₂₄As₃₈H₁₂", "forms_relaxed_by_dft": 2, "bonded_neighbours_Å": {"As4": "As10 2.50, As11 2.50, As6 2.57"}, "loewdin_charges_e": {"As4": 0.08, "mean of all atoms": 0.03}, "gap_eV": {"r²SCAN+rVV10": 1.23, "HSE06-D3(BJ)": 1.66}, "band_edges_from_the_vacuum_eV": {"r²SCAN+rVV10": {"highest_filled": -5.29, "lowest_empty": -4.06}, "HSE06-D3(BJ)": {"highest_filled": -5.51, "lowest_empty": -3.84}}, "dipole_e_Å": -0.42, "positions_Å": "As4 6.20 6.20 16.72; As6 8.02 8.02 16.73; As10 7.18 4.41 15.28; As11 4.41 7.18 15.28"}, {"state": "H in the gas", "formula": "H", "bonded_neighbours_Å": {"H1": "none"}, "loewdin_charges_e": {"H1": 0.0, "mean of all atoms": 0.0}, "moments_muB": {"molecule": 1.0, "H1": 1.0}}]}, "notes_on_the_results": {"doubts": ["As relaxed, the surface differs from the surface as it was built and described: it has lost 1 As–As bond.", "As DFT relaxed the state “the surface before”, As4–As6 parted."]}, "run_times": ["relaxations with the learned potential PET-MAD and D3(BJ), 2 runs (74 to 75 atoms): 22 to 26 s each on 8 vCPUs (AMD EPYC, Intel Xeon).", "r²SCAN+rVV10 relaxation in our DFT code, with the learned potential PET-MAD choosing the steps, 4 runs (74 to 75 atoms): 56 to 595 s each on 16 vCPUs (AMD EPYC).", "r²SCAN+rVV10 single point in our DFT code, with a search for lower electronic states, 4 runs (74 to 75 atoms): 103 to 298 s each on 16 vCPUs (AMD EPYC, Intel Xeon).", "rev-vdW-DF2 single point in our DFT code, with a search for lower electronic states, 2 runs (74 to 75 atoms): 106 to 392 s each on 16 vCPUs (AMD EPYC, Intel Xeon Platinum 8488C).", "RPBE single point in our DFT code, with a search for lower electronic states, 2 runs (74 to 75 atoms): 70 to 345 s each on 16 vCPUs (AMD EPYC, Intel Xeon).", "HSE06-D3(BJ) single point in our DFT code, with a search for lower electronic states (75 atoms): 868 s on 32 vCPUs (AMD EPYC 9755).", "HSE06-D3(BJ) single point in our DFT code, with a search for lower electronic states (74 atoms): 24 s on one H200.", "ωB97M-V single point in our DFT code, with a search for lower electronic states (74 atoms): 50 s on one H200.", "r²SCAN+rVV10 relaxation of a molecule in our DFT code, with the learned potential PET-MAD choosing the steps (1 atoms): 35 s on 8 vCPUs (AMD EPYC).", "r²SCAN+rVV10 single point of a molecule in our DFT code, with a search for lower electronic states (1 atoms): 34 s on 8 vCPUs (AMD EPYC).", "rev-vdW-DF2 single point of a molecule in our DFT code, with a search for lower electronic states (1 atoms): 10 s on 8 vCPUs (AMD EPYC).", "RPBE single point of a molecule in our DFT code, with a search for lower electronic states (1 atoms): 7 s on 8 vCPUs (AMD EPYC).", "HSE06-D3(BJ) single point of a molecule in our DFT code, with a search for lower electronic states (1 atoms): 8 s on 8 vCPUs (AMD EPYC).", "ωB97M-V single point of a molecule in our DFT code, with a search for lower electronic states (1 atoms): 18 s on 8 vCPUs (AMD EPYC)."]}